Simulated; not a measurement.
{"property": "core-level binding energies and their shifts (XPS)", "surface": "Si(100)-(2×1), with one H on each dimer atom", "species": "What this step leaves on the surface.", "step": "Ligand exchange on a hydrogen-ended face, on Si(100)-(2×1), with one H on each dimer atom: Hf(OMe)₄ monomer binds at Si–H and loses OMe as MeOH", "equation": "Si–H* + Hf(OMe)₄ → Si–Hf(OMe)₃* + MeOH", "notation": "A star marks what is bound to the surface. OMe is methoxo. Hf(OMe)₄ arrives as a monomer. Such compounds can form dimers or chains, and the energies leave out what it takes to part those.", "molecules": ["Hf(OMe)₄, tetramethoxohafnium", "MeOH, methanol"], "structure_from": "r²SCAN+rVV10 in our DFT code relaxed it, after a search with a learned potential. In that functional the step's energy is +0.78 eV, where a negative one is downhill. That doesn't show that the step occurs, and the product may have lower forms.", "series": ["Core levels after a step on several surfaces: Hf(OMe)₄ monomer binds at X–H and loses OMe as MeOH, changing the surface", "Core levels after a step on Si(100)-(2×1), with one H on each dimer atom: M(OMe)₄ binds at Si–H and loses OMe as MeOH, changing the central atom M", "Core levels after a step on Si(100)-(2×1), with one H on each dimer atom: HfL₄ binds at Si–H and loses L as HL, changing the ligand L"], "slab": "The slab was cut from the bulk crystal, with 7 atomic layers and an H-capped back. The lowest 2 layers and their H are held. Here its cell has 56 Si, 32 H, Hf, 3 C and 3 O in all, on 1.18 nm², which makes 0.85 of the added species per nm². This is the flat monohydride, whereas a wafer that was last cleaned in HF is rougher and richer in H.", "definition": "A binding energy is the energy that takes one electron out of that atom's core shell, with the other electrons relaxed and the nuclei held, as in the main line of an X-ray photoelectron spectrum (XPS). It counts from the clean face's vacuum level, with the substrate's own lines held where they are on the clean face, as spectra are aligned in practice. A measured spectrum counts from the sample's Fermi level, and so lies several eV lower, so it's the distances between the lines here, the substrate's included, that compare with one. A shift is this line less the other, so that a positive one is a higher binding energy. Its initial-state part is the change in the depth of the shell's Kohn–Sham level without a hole, and its final-state part is the rest, which is negative where the hole is better screened. Satellites, multiplets and vibrations are left out.", "method": "Plane-wave PAW DFT in VASP 6.6.1, in r²SCAN, HSE06 and PBEsol, all on that one structure, with a cutoff of 450 eV, real-space projectors, Gaussian smearing of 0.05 eV, a shifted 2×2 mesh, and the Coulomb kernel cut off across the vacuum. The PAW files are Si_GW, H, Hf_sv_GW, C and O. Each energy is the difference of two self-consistent total energies, with and without the hole (ΔSCF). The hole is spherical and has no spin, and the rest of the core is frozen. The runs have no spin. The electron leaves the slab. Our own classical correction turns the thin slab, with a hole in every cell, into a thick solid with one hole. It treats the hole as a charge in a layered dielectric (after Komsa and Pasquarello, Phys. Rev. Lett. 110, 095505, 2013), whose permittivity is the slab's own answer to a field in r²SCAN. With a hole the bands' fillings are held, with few or no empty bands, so VASP's warnings of too few bands and of their order are expected. The energy is minimised until a step gains under 3 meV, or for at most 16 steps (twice, if those still gain over 30), in PBEsol from the ground state's orbitals, and then in each other functional from the last one's. That aims at the state which grows out of the ground state, though where the hole pulls an empty level down, electrons can drift into it. HSE06 took one point of that mesh, plus r²SCAN's change from there to the whole mesh. Charges are Bader's, from critic2, and count the hole's own. They're only a rough guide to a shift, since a hole makes its atom's basin swell, and the border between two atoms of one element moves easily. So a species' gain of Bader electrons overstates what the hole draws from the slab, most of all where its atom is bonded to the surface. A bond here is a distance within about 0.4 Å of the sum of two covalent radii.", "scale": "The calculation gives only differences, so each functional is made to match one measured line of each element, which no shift depends on: Hf 4f7/2 at 14.2 eV from the Fermi level in hafnium (as given by the X-Ray Data Booklet), with HSE06 made to match r²SCAN on HfCl4 gas instead; O 1s at 539.9 eV in H2O gas (as given by Ozaki et al., 2016); C 1s at 290.84 eV in CH4 gas (as given by Wang and Chong, 2025); Si 2p3/2 at 107.1 eV in SiH4 gas (our estimate from the 107.3 eV that Ozaki et al., 2016 give for Si 2p, which we take for the doublet's centre). ", "known_errors": "Our lab check was on bare and ended faces of Si, Ge, diamond and SiC, small organic molecules on Si and Ge, and bare III–V faces. r²SCAN missed 31 measured shifts between two lines of one element in one sample by 0.12 eV on average, or 25% of their mean size (HSE06 by 0.12 eV and PBEsol by 0.14 eV), and by 0.6 at most, and had the right sign in 24 of the 25 of 0.2 eV or more. It missed 6 distances between lines of unlike elements by 0.17 eV on average, or 0.06% (HSE06 by 0.16 eV and PBEsol by 0.24 eV), and by 0.3 at most. In a change of those from one species or surface to another it missed by 0.23 eV, or 25% of the changes' mean size. That met our own marks. It had no case like this one, with such a species on this sort of substrate, so these values' errors may be larger. A transition metal's own line in a compound is less sure: r²SCAN missed 6 measured shifts of Ti, Cr, Fe and Co between gases by 0.45 eV on average, or 18% (HSE06 by 0.30 eV). The scale of Hf is set in a metallic crystal, and carries over to other materials less well. On such scales r²SCAN's binding energies of gases were off from measurements by -0.1 to +0.1 eV for Sn, -1.2 to -0.3 eV for Ti, -1.1 to -0.3 eV for Cr, +0.3 to +0.4 eV for Fe and +0.2 to +0.9 eV for Co (at most 0.3%), and no other element was tested. A distance between such a line and another element's has that error too, and shifts between like compounds should be surer. On the molecules by which we chose the PAW files, r²SCAN's shifts differed on average from those of all-electron PySCF, whose whole core relaxes, by 0.04 eV for Hf (2%; 3 molecules; 0.25 eV in the final-state part alone), 0.03 eV for O (2%; 8 molecules; 0.05 eV in the final-state part alone), 0.05 eV for C (1%; 10 molecules; 0.03 eV in the final-state part alone) and 0.18 eV for Si (7%; 6 molecules; 0.11 eV in the final-state part alone). In tests on a few insulators and semiconductors, a line moved by 0.03 eV on average and 0.16 at most with the holes twice as far apart, at the same coverage (21 holes, in PBEsol); by 0.03 eV on average and 0.10 at most with a thicker slab (9 holes, in PBEsol); by 0.01 eV on average and 0.08 at most with a finer k-mesh (15 holes, in PBEsol); by 0.03 eV on average and 0.13 at most with a cutoff of 600 eV and exact projectors (9 holes, in r²SCAN). No shift of a surface species from a free molecule was checked against measurements, and such a one also has the error of the face's vacuum level. The lines are for this coverage, and include the field of the species in the other cells. In three PBEsol tests outside metals, a quarter of the coverage moved a line by 0.14 to 0.37 eV, or 14 to 27% of the species' change to the vacuum level. A line also depends on its structure: bonds 0.02 Å shorter moved one molecule's Hf 4f by 0.22 eV.", "substrate": {"about": "Its own lines are of a hole on one atom near the clean slab's middle, which is only 4 Å under its outermost atoms, moved by their initial-state shifts to the mean of that element's atoms there.", "binding_energy_eV": {"Si 2p3/2": {"r²SCAN": 103.85, "HSE06": 103.91, "PBEsol": 103.99}}, "standard_deviation_of_those_atoms'_levels_in_r²SCAN_eV": {"Si": 0.17}, "electronic_permittivity_in_the_slab's_middle_in_r²SCAN": 11.3, "change_of_the_vacuum_level_from_the_clean_face's_in_r²SCAN_eV": -0.88}, "lines": [{"line": "Hf 4f7/2", "atom": "Hf1", "which_is": "Hf in C3H9HfO3, bonded to 3 O, and to Si of the surface", "atoms_like_it_with_itself": 1, "bond_lengths_ang": {"O": [1.9, 1.9, 1.9], "surface Si": [2.71]}, "height_over_the_clean_face's_outermost_heavy_atom_ang": 2.7, "doubt": "Its energy was slow to settle, probably as electrons drifted into a level that the hole pulls down. So every functional's value may include some or all of that transfer, and a measured line may be split, or lie higher. ", "binding_energy_eV": {"r²SCAN": 20.85, "HSE06": 20.81, "PBEsol": 20.56}, "shifts": [{"from": "free Hf(OMe)4's Hf bonded to 4 O", "eV": {"r²SCAN": -0.68, "HSE06": -0.74, "PBEsol": -0.65}, "initial-state_part_in_r²SCAN_eV": 1.14, "final-state_part_in_r²SCAN_eV": -1.82}], "in_r²SCAN": {"bader_charge_without_and_with_the_hole_e": [2.33, 2.21], "species'_gain_of_bader_electrons_with_the_hole": 0.58, "correction_for_the_hole's_images_already_included_eV": 2.95}}, {"line": "O 1s", "atom": "O2", "which_is": "O in C3H9HfO3, bonded to C and Hf", "atoms_like_it_with_itself": 3, "bond_lengths_ang": {"C": [1.4], "Hf": [1.9]}, "height_over_the_clean_face's_outermost_heavy_atom_ang": 3.5, "binding_energy_eV": {"r²SCAN": 536.71, "HSE06": 536.65, "PBEsol": 536.79}, "shifts": [{"from": "free Hf(OMe)4's O bonded to C and Hf", "eV": {"r²SCAN": -0.18, "HSE06": -0.22, "PBEsol": -0.22}, "initial-state_part_in_r²SCAN_eV": 1.23, "final-state_part_in_r²SCAN_eV": -1.41}], "in_r²SCAN": {"bader_charge_without_and_with_the_hole_e": [-1.24, -0.71], "species'_gain_of_bader_electrons_with_the_hole": 0.25, "range_of_the_like_atoms'_initial-state_shifts_from_this_one_eV": [-0.06, 0.02], "correction_for_the_hole's_images_already_included_eV": 3.14}}, {"line": "C 1s", "atom": "C3", "which_is": "C in C3H9HfO3, bonded to 3 H and O", "atoms_like_it_with_itself": 3, "bond_lengths_ang": {"H": [1.09, 1.09, 1.09], "O": [1.4]}, "height_over_the_clean_face's_outermost_heavy_atom_ang": 3.8, "binding_energy_eV": {"r²SCAN": 291.61, "HSE06": 291.61, "PBEsol": 291.52}, "shifts": [{"from": "free Hf(OMe)4's C bonded to 3 H and O", "eV": {"r²SCAN": -0.37, "HSE06": -0.4, "PBEsol": -0.41}, "initial-state_part_in_r²SCAN_eV": 0.9, "final-state_part_in_r²SCAN_eV": -1.27}], "in_r²SCAN": {"bader_charge_without_and_with_the_hole_e": [0.53, -0.52], "species'_gain_of_bader_electrons_with_the_hole": 0.16, "range_of_the_like_atoms'_initial-state_shifts_from_this_one_eV": [-0.06, 0.04], "correction_for_the_hole's_images_already_included_eV": 3.22}}, {"line": "Si 2p3/2", "atom": "Si4", "which_is": "surface Si bonded to 3 Si, and to Hf of the species", "atoms_like_it_with_itself": 1, "bond_lengths_ang": {"Si": [2.36, 2.36, 2.42], "species Hf": [2.71]}, "height_over_the_clean_face's_outermost_heavy_atom_ang": 0.1, "binding_energy_eV": {"r²SCAN": 103.49, "HSE06": 103.59, "PBEsol": 103.68}, "shifts": [{"from": "the substrate's own line", "eV": {"r²SCAN": -0.36, "HSE06": -0.32, "PBEsol": -0.31}, "initial-state_part_in_r²SCAN_eV": -0.43, "final-state_part_in_r²SCAN_eV": 0.07}], "in_r²SCAN": {"bader_charge_without_and_with_the_hole_e": [-0.22, -1.41], "correction_for_the_hole's_images_already_included_eV": 2.55}}], "agreement_of_the_functionals": {"shifts_whose_sign_they_agree_on": 4, "shifts_whose_sign_they_disagree_on": 0, "their_mean_span": "0.06 eV, or 14% of the shifts' mean size"}, "clean_face's_top_atoms'_binding_energies_in_r²SCAN_eV": ["Si bonded to H and 3 Si, 0.0 Å deep: 104.12", "Si bonded to 4 Si, 1.2 Å deep: 103.87"], "structure": {"about": "In Å, with z along the outward normal. The atoms with lines are numbered, and the rest of the species and the slab's nearest atoms follow.", "cell_ang": [[10.872, 0.0, 0.0], [0.0, 10.872, 0.0], [0.0, 0.0, 25.0]], "atoms": ["Hf1 0.00 0.00 0.00", "O2 -1.01 -1.44 0.73", "C3 3.12 -0.12 1.04", "Si4 0.20 -0.53 -2.65", "O 1.81 -0.02 0.55", "H 3.11 -0.28 2.12", "H 3.64 -0.96 0.56", "H 3.67 0.80 0.82", "C -1.72 -2.44 1.39", "H -2.78 -2.21 1.42", "H -1.35 -2.55 2.42", "H -1.58 -3.40 0.87", "C -1.12 2.99 0.73", "O -0.80 1.71 0.27", "H -2.08 2.97 1.26", "H -0.35 3.36 1.40", "H -1.22 3.67 -0.12", "Si -1.54 -1.48 -3.94", "Si 1.16 1.20 -3.94", "H -0.40 -5.33 -1.33", "Si 1.91 -2.25 -2.73", "H -3.16 -8.11 -1.33", "H 5.06 0.07 -1.35", "H -2.88 -2.90 -1.34", "H 2.31 -2.66 -1.35", "H 2.57 2.52 -1.33", "Si -0.79 -4.97 -2.73", "Si -3.51 -7.71 -2.73"]}, "run_times": ["the ground state of a slab in VASP, in PBEsol and then r²SCAN, with its answer to a field (95 atoms): 511 s on 16 vCPUs (AMD EPYC).", "the ground state of a slab in VASP, in PBEsol and then r²SCAN and then HSE06 (95 atoms): 617 s on 16 vCPUs (AMD EPYC).", "a core hole of a slab in VASP, in PBEsol and then r²SCAN, 4 runs (95 atoms): 348 to 655 s each on 16 vCPUs (AMD EPYC, Intel Xeon).", "a core hole of a slab in VASP, in PBEsol and then r²SCAN and then HSE06, 4 runs (95 atoms): 496 to 667 s each on 16 vCPUs (AMD EPYC)."]}